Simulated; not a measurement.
{"formula": "LaHfSbO6", "space_group": "P312", "property": "lattice thermal conductivity", "of": {"temperature_K": 600}, "method": {"name": "the phonons' Boltzmann equation with three-phonon, four-phonon and isotope scattering, and wave-like tunnelling between branches, on forces from r²SCAN", "program": "The DFT code, phono3py 4.13 and FourPhonon 1.3, with our own scripts for the force constants", "known_error": "In our test of r²SCAN near 300 K on 44 crystals that are bonded in three dimensions, it lay typically 13% above single crystals' measured values and 50% above polycrystals', and one in ten was off by a factor of 2."}, "notes": ["The crystal is taken as perfectly ordered, and any mixing of its elements on one kind of site, as in a solid solution, would usually lower the conductivity, and greatly if their masses differ widely.", "The conductivity is a mean over directions, for the perfect lattice as it is at 0 K, whether or not that survives to this temperature.", "The force constants were fitted to the forces in 158 randomly displaced supercells, with Born charges found by perturbation theory with r²SCAN.", "The strongest bonds set the cubic forces' share, which says little of a loosely held atom.", "The carriers' medians are weighted by the heat that each mode carries, and that of the free path needn't be the product of the other two. These medians follow whichever modes still carry the heat, so more scattering can raise them.", "Branches are counted from the lowest at each wavevector.", "The phonons' mesh has 1,331 wavevectors, and a listed mode's share of the heat is that of all its equivalent wavevectors together. The modes nearest Γ also stand for the longer waves that the mesh misses, so their shares, and those of the lowest frequencies, depend on the mesh.", "Tunnelling between branches is in the conductivity, and is left out of the shares of the heat and of the medians.", "Wavevectors q are in the reciprocal axes of the conventional cell.", "The values leave out spin–orbit coupling.", "The remaining notes are on the crystal's structure and ground state.", "The gap in r²SCAN is typically 20 to 30% too narrow, by our tests."], "values": {"conductivity_W_per_m_K": 3.1, "conductivity_by_axis_W_per_m_K": {"a": 3.4, "b": 3.4, "c": 2.4}, "isotopically_pure_conductivity_W_per_m_K": 3.1, "conductivity_in_100_nm_grains_W_per_m_K": 2.5, "conductivity_by_axis_within_one_100_nm_grain_W_per_m_K": {"a": 2.7, "b": 2.7, "c": 2.0}, "frequency_below_which_heat_is_carried_in_100_nm_grains_cm-1": {"50%": 66, "90%": 250}, "percent_of_heat_by_the_lowest_three_branches_in_100_nm_grains": 72, "lattice_thermal_diffusivity_mm2_per_s": 1.1, "isochoric_heat_capacity_MJ_per_m3_K": 2.67, "heat_carriers": {"median_free_path_nm": 13, "median_speed_km_per_s": 2.6, "median_lifetime_ps": 4.8, "percent_of_heat_capacity_that_carries_half_the_heat": 1.2}, "frequency_below_which_heat_is_carried_cm-1": {"50%": 58, "90%": 184}, "percent_of_heat_by_frequency_cm-1": {"0 to 50": 41, "50 to 100": 37, "100 to 150": 9, "150 to 200": 4, "200 to 250": 1, "250 to 300": 3, "300 to 350": 1, "over 350": 4}, "percent_of_heat_by_branch": {"1": 27, "2": 24, "3": 27, "4": 5, "5": 1, "6": 1, "7 to 27": 15}, "modes_that_carry_the_most_heat": [{"branch": 3, "at": "q = (1/11, 0, 0)", "equivalent_wavevectors": 6, "frequency_cm-1": 40, "speed_km_per_s": 6.1, "lifetime_ps": 20, "percent_of_heat": 7.0}, {"branch": 1, "at": "q = (1/11, 0, 1/11)", "equivalent_wavevectors": 12, "frequency_cm-1": 24, "speed_km_per_s": 2.8, "lifetime_ps": 35, "percent_of_heat": 4.6}, {"branch": 3, "at": "q = (1/11, 0, 1/11)", "equivalent_wavevectors": 12, "frequency_cm-1": 48, "speed_km_per_s": 5.5, "lifetime_ps": 8.3, "percent_of_heat": 4.1}, {"branch": 2, "at": "q = (1/11, 0, 1/11)", "equivalent_wavevectors": 12, "frequency_cm-1": 25, "speed_km_per_s": 3.3, "lifetime_ps": 15, "percent_of_heat": 2.7}, {"branch": 3, "at": "q = (0, 0, 1/11)", "equivalent_wavevectors": 2, "frequency_cm-1": 27, "speed_km_per_s": 4.5, "lifetime_ps": 36, "percent_of_heat": 2.3}, {"branch": 3, "at": "q = (1/11, 1/11, 0)", "equivalent_wavevectors": 6, "frequency_cm-1": 68, "speed_km_per_s": 5.8, "lifetime_ps": 8.0, "percent_of_heat": 1.9}, {"branch": 2, "at": "q = (1/11, 0, 0)", "equivalent_wavevectors": 6, "frequency_cm-1": 22, "speed_km_per_s": 3.4, "lifetime_ps": 18, "percent_of_heat": 1.9}, {"branch": 1, "at": "q = (1/11, 0, 0)", "equivalent_wavevectors": 6, "frequency_cm-1": 16, "speed_km_per_s": 2.4, "lifetime_ps": 32, "percent_of_heat": 1.8}], "heat_capacity_weighted_anharmonic_linewidth_percent_of_frequency": 3.0, "cubic_forces_at_classical_thermal_displacements_percent_of_harmonic": 21, "four_phonon_percent_of_heat_carrying_phonons_scattering": 8, "tunnelling_percent_of_conductivity": 11}, "structure": {"cell": {"a": 5.394, "c": 5.153}, "sites": [["La", "1a", 0, 0, 0], ["Hf", "1d", "1/3", "2/3", 0.5], ["Sb", "1f", "2/3", "1/3", 0.5], ["O", "6l", 0.3747, 0.0131, 0.285]], "relaxed_in": "r²SCAN", "starting_structure": "a calculated one, made by putting other elements into a structure from the Materials Project or the Crystallography Open Database and relaxing it with the learned potential PET-OMat"}, "ground_state": {"method": "r²SCAN", "program": "dft", "energy_above_hull_meV_per_atom": 37, "magnetic_order": "none"}, "notes_on_the_results": {"notes": ["The conductivity would be 8% higher without four-phonon scattering, and unchanged in the relaxation-time approximation.", "Our own correction for the longest sound waves, which phono3py's mesh samples poorly, gives 10% of the conductivity.", "The grains' walls are taken to scatter every phonon. The conductivity in grains includes 0.33 W/(m K) of tunnelling, which was calculated again with the walls' scattering added to the modes' widths. The values by axis within one grain include tunnelling.", "Tunnelling isn't calculated again for the mean values without four-phonon scattering and with one isotope of each element, but is held at 0.33 W/(m K).", "By the fitted force constants, the lowest optical mode at Γ is 100 cm⁻¹, moving the atoms mostly along c, with 42% of its kinetic energy on Sb, 34% on Hf and 19% on O; and the lowest mode of the waves that double the cell, at L, is 25 cm⁻¹, with 50% of its kinetic energy on La, 30% on Hf, 10% on O and 10% on Sb. Under 40 cm⁻¹ the fit can be off by tens of cm⁻¹, and can hide a weak instability. A mode can be low because its atoms are heavy, so these shares needn't show which atom is held most loosely.", "A separate calculation of its harmonic spectrum, by frozen waves, found no imaginary mode at its own wavevectors."]}, "run_times": {"this_property": ["Drawing of randomly displaced supercells: 2 s on 4 vCPUs (AMD EPYC).", "r²SCAN single point, 148 runs: from 16 s (27 atoms, 9 k-points) to 45 s (36 atoms, 12 k-points) on 4 vCPUs (Intel Xeon), summing to 68 min.", "r²SCAN single point, 14 runs (45 atoms, 12 k-points): 6 to 12 s each on 16 vCPUs, summing to 1.8 min.", "r²SCAN DFPT permittivity and Born charges with their ground state (9 atoms, 81 k-points, further k-points of its own for the field's response): 10 s on 4 vCPUs (AMD EPYC 9R05).", "phono3py and FourPhonon, phonon Boltzmann transport with three-phonon scattering and randomly sampled four-phonon processes, after a fit of force constants to given forces (9 atoms, 1,331 three-phonon q-points): 3.5 min on 16 vCPUs (Intel Xeon).", "Together these used 6.0 vCPU-hours."]}}